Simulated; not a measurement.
{"formula": "K2NaGdF6", "space_group": "Fm-3m", "property": "magnetic ground state among collinear orders", "method": {"name": "r²SCAN", "program": "dft", "known_error": "On compounds whose moments are Gd's in our tests, it told rightly whether a magnet has a net moment or is an antiferromagnet in 74 of 88, and gave a net moment to 14 of the 68 antiferromagnets. Its competing phases and elements may have used any of our builds. Put on one zero, their energies agreed within 0.13 meV per atom in nine of ten, but about one magnetic run in fifty ended in another state."}, "notes": ["The moments are spins alone, and a site's is that within a sphere whose radius is about 0.4 of its atom's shortest bond.", "The gap of a halide in r²SCAN is typically 25 to 35% too narrow, by our tests."], "caution": "Some of these results are doubtful; see the notes after them.", "values": {"magnetic_order": "ferromagnetic", "kind_of_order_is_decided_in_this_method": false, "net_moment_μB_per_formula_unit": 7.0, "magnetisation_T": 0.48, "site_moments_μB": {"Gd": 6.82}}, "structure": {"cell": {"a": 8.814}, "sites": [["K", "8c", 0.25, 0.25, 0.25], ["Na", "4a", 0, 0, 0], ["Gd", "4b", 0.5, 0.5, 0.5], ["F", "24e", 0.2511, 0, 0]], "relaxed_in": "r²SCAN", "starting_structure": "a calculated one from the Alexandria database"}, "ground_state": {"method": "r²SCAN", "program": "dft", "energy_above_hull_meV_per_atom": 71}, "notes_on_the_results": {"notes": ["The lowest orders that were compared lie within 1 meV per magnetic atom of each other, so in this method the crystal would order only below about 10 K, if at all, unless other pairs of spins couple more strongly.", "The magnetic order is undecided, since the lowest states are too close to rank with confidence. One of them has opposed spins and no net moment, and the values are for another.", "This is the lowest state found from three collinear starts. With the full k-points, and relaxed only where that promised a gain, the best other state, in which the share of Gd–Gd pairs that are opposed is 2/3 at 6.23 Å, lies within 0.1 meV per Gd of it. The gap depends on the order: in r²SCAN and on the same k-points, another state, with opposed spins and no net moment, has a gap that is 0.07 eV wider."]}}